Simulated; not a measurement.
{"material": "amorphous Mo₇₂Ti₁₆Nb₁₂", "nominal_atomic_percent": {"Mo": 72.0, "Nb": 12.0, "Ti": 16.0}, "how_its_cells_were_made": "The learned potential PET-MAD-S 1.6 cooled 6 melts of about 100 atoms (starting temperature 2100 to 2500 K) at 17 to 180 K/ps, with its pressure corrected to DFT's, to 45% of their starting temperature, and then to 300 K in a few ps. VASP, in r²SCAN at one k-point, without spin, then relaxed each glass's atoms and volume at 0 K. So fast a quench leaves more disorder than a real glass has, and the composition may really crystallise or unmix.", "cell": "Number 6 of 6. One cell's values scatter about the glass's.", "atoms_in_the_cell": {"Mo": 72, "Nb": 12, "Ti": 16}, "structure": {"method": "A learned potential's quench, relaxed in r²SCAN by VASP.", "cubic_cell_side_angstrom": 11.823, "positions_angstrom": {"Mo": [[7.55, 1.82, 11.36], [7.04, 5.26, 5.6], [0.39, 8.68, 2.08], [7.46, 3.04, 1.89], [3.92, 11.57, 2.5], [0.43, 10.28, 10.99], [4.53, 8.27, 11.07], [3.15, 1.7, 0.9], [3.22, 3.85, 10.12], [0.25, 4.02, 2.73], [1.72, 6.35, 2.2], [8.46, 6.01, 1.08], [4.04, 4.78, 5.31], [4.96, 11.27, 7.86], [6.06, 3.25, 9.49], [5.62, 9.27, 1.38], [2.02, 10.66, 4.1], [9.53, 9.96, 9.88], [1.65, 8.1, 11.54], [9.76, 7.79, 2.43], [11.76, 3.79, 5.53], [0.34, 8.54, 8.91], [9.25, 7.61, 5.24], [4.97, 5.15, 7.7], [11.24, 11.46, 3.17], [1.49, 1.03, 10.8], [9.19, 2.92, 9.38], [4.47, 0.29, 5.19], [1.76, 5.35, 4.87], [10.05, 9.66, 6.87], [7.2, 0.67, 9.09], [4.94, 2.37, 2.93], [11.38, 5.91, 0.92], [7.46, 2.97, 7.35], [2.53, 1.55, 8.68], [11.71, 0.46, 5.66], [7.66, 9.78, 8.14], [5.05, 7.2, 5.47], [2.95, 6.79, 9.35], [7.41, 7.42, 6.94], [9.36, 4.99, 3.48], [11.8, 1.46, 1.04], [5.81, 0.49, 1.0], [4.23, 6.86, 2.95], [0.13, 11.32, 8.51], [7.51, 7.31, 10.16], [2.29, 0.19, 6.49], [7.49, 4.49, 11.24], [1.4, 11.18, 1.41], [3.03, 8.9, 1.79], [10.45, 2.26, 3.45], [3.22, 6.0, 0.17], [9.83, 5.44, 10.5], [4.48, 2.4, 7.52], [5.84, 6.38, 0.93], [3.75, 9.61, 6.27], [4.98, 3.57, 0.33], [7.84, 11.15, 11.77], [2.79, 7.24, 6.97], [10.46, 7.94, 11.4], [11.46, 6.49, 3.92], [11.13, 9.27, 4.46], [0.09, 1.99, 7.91], [6.17, 4.9, 3.07], [9.52, 0.26, 8.0], [1.65, 3.81, 0.54], [5.35, 5.79, 10.16], [0.52, 6.11, 9.9], [9.53, 5.16, 6.07], [5.96, 10.17, 10.2], [7.01, 0.58, 6.49], [10.89, 4.59, 8.15]], "Nb": [[8.15, 9.97, 2.99], [2.75, 9.95, 8.98], [9.19, 11.69, 4.94], [7.14, 7.41, 3.46], [2.04, 4.5, 7.74], [10.3, 0.84, 10.67], [10.27, 10.37, 0.94], [8.01, 2.72, 4.38], [4.81, 9.49, 3.85], [0.02, 7.0, 6.66], [6.67, 9.77, 5.76], [4.69, 1.07, 10.39]], "Ti": [[5.65, 2.82, 5.38], [9.82, 2.38, 6.36], [5.23, 8.16, 8.27], [1.04, 9.65, 6.53], [7.78, 5.33, 8.52], [2.1, 8.03, 4.49], [7.92, 8.61, 0.48], [6.55, 0.29, 3.66], [1.7, 1.59, 3.3], [3.27, 4.22, 2.61], [0.21, 3.37, 10.25], [9.74, 7.4, 8.55], [8.92, 0.83, 1.88], [3.51, 10.77, 11.61], [2.46, 2.64, 5.66], [9.95, 3.38, 0.66]]}}, "density": {"method": "The volume that VASP's r²SCAN gave after the learned potential's quench.", "known_error": "Against 31 measured amorphous metals it was 3% high on average, and its root-mean-square error in a change was 9%.", "g_per_cm3": 8.83}, "resistivity": {"method": "Calculated by the Kubo–Greenwood formula, in r²SCAN without spin, by our plane-wave PAW DFT code, at 500 eV on a shifted 3×3×3 mesh. The formula's delta function is broadened to a half-width of 0.1 eV at 1/e of its height. The conductivity is averaged over the axes. The structure is VASP's relaxed one, with no thermal motion, so the temperature enters only by the Fermi function. Spin–orbit coupling, localisation beyond the cell, and a real sample's impurities, voids and surfaces are left out.", "known_error": "It narrowly missed our bar on 93 measured amorphous metals with under 40% of Mn, Fe and Co. It was about 10% low on average, and the root-mean-square error of the logarithm was 26% (32% among films), against 53% for one constant. By a split made afterwards, the 71 that are based on transition metals give 21% against 28%, with 83% of clearly different pairs in the right order, where our bar is 85%. All ten that measure over 300 µΩ cm came out at 0.4 to 0.7 of that. Only one of the 93 held nitrogen, and none was a boride or phosphide of an early transition metal.", "cautions": ["Some of these results are doubtful; see the notes after them."], "at_300_k_microohm_cm": 119.0, "at_other_broadenings_microohm_cm": {"0.05 eV": 123.0, "0.2 eV": 112.0, "0.4 eV": 106.0}, "notes_on_the_results": {"cautions": ["In this cell, the program found no broadening at which the conductivity is level at 300 K.", "Among the checked alloys that were calculated at 100 to 200 µΩ cm, one constant did as well as this method (22%), so a small difference from another such alloy may not be real."]}}, "density_of_states": {"method": "Our sums over the same levels, in r²SCAN without spin, by our plane-wave PAW DFT code, each broadened by exp(−x²/s²) with s = 0.15 eV, and counting both spins.", "known_error": "It wasn't checked against measurements. A measured Sommerfeld coefficient is larger than the bare one, by the electrons' coupling to vibrations and spins.", "at_the_fermi_level_per_ev_and_atom": 0.88}, "run_times": ["r²SCAN ground state and Kubo–Greenwood sums in our DFT code (100 atoms): 371 s on 16 vCPUs (AMD EPYC)."]}